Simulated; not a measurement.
{"formula": "C11H7O3Re", "space_group": "P-1", "property": "relaxed structure and formation energy", "method": {"name": "r²SCAN+rVV10", "program": "dft", "known_error": "On molecular and organic crystals with hydrogen in our tests, none with a Hubbard U, it put 14 formation energies 0.1 eV per atom below their measured enthalpies, and made volumes 5% too small, on average. Its competing phases and elements may have used any of our builds. Put on one zero, their energies agreed within 0.13 meV per atom in nine of ten, but about one magnetic run in fifty ended in another state."}, "notes": ["The values with spin–orbit coupling rest on a further run, with no atom moved. All the others leave it out.", "The hull is built from a list of measured and predicted phases of these elements, in the same method. Most of those were relaxed by a learned potential and then loosely by DFT, which in a few left the potential's cell as it was.", "In our tests the cohesive energies of 22 transition metals missed by 0.4 eV per atom on average, and a compound carries its elements' errors in proportion.", "The formation energy leaves out zero-point energy, which matters with so much hydrogen.", "The cohesive energy is relative to free atoms, and not to free molecules.", "An organic compound can lie far above the hull and still keep, since its bonds change only over high barriers.", "The groups are judged by their atoms' distances, and leave out bonds to metals.", "A label such as H1 counts that element's sites, in the structure's order.", "The formation energy is relative to hcp Re, H₂ molecules, graphite and O₂ molecules.", "Our list of phases has no other structure of this formula, so none was compared.", "In a crystal of molecules, the gap in r²SCAN+rVV10 was typically 35 to 45% narrower than by G₀W₀ in our tests."], "values": {"formation_energy_eV_per_atom": -0.193, "energy_above_hull_meV_per_atom": 266, "cohesive_energy_eV_per_atom": 5.54, "band_gap_eV": 3.79, "gap_is_direct": true, "least_direct_gap_eV": 3.79, "density_g_per_cm3": 2.61, "volume_Å3_per_atom": 10.8, "magnetic_order": "none", "formation_energy_with_spin_orbit_eV_per_atom": -0.188, "band_gap_with_spin_orbit_eV": 3.76, "least_direct_gap_with_spin_orbit_eV": 3.76, "covalent_groups_of_non_metals_per_formula_unit": {"C8H7": 1, "CO": 3}, "dimensions_of_bonding": 0, "is_polar": false, "nearest_neighbours_Å": {"H–C": 1.08, "C–O": 1.16, "C–C": 1.35, "Re–C": 1.9}, "neighbours": {"Re": "8 C (3 at 1.90 to 1.91 and 5 at 2.29 to 2.37 Å)", "H1, H2, H3, H4, H5, H6 and H7": "1 C at 1.08 to 1.09 Å", "C1 and C7": "3 C at 1.42 to 1.50 Å and 1 Re at 2.33 to 2.37 Å", "C2, C10 and C11": "1 O at 1.16 Å and 1 Re at 1.90 to 1.91 Å (O–C–Re 175 to 179°)", "C3, C6 and C9": "1 H at 1.08 Å, 2 C at 1.42 to 1.44 Å (C–C–C 106 to 109°) and 1 Re at 2.29 to 2.33 Å", "C4": "2 H at 1.09 Å (106° apart) and 2 C at 1.50 and 1.51 Å (C–C–C 102°)", "C5 and C8": "1 H at 1.08 Å and 2 C at 1.35 to 1.51 Å (C–C–C 108 to 112°)", "O1, O2 and O3": "1 C at 1.16 Å"}, "lowest_mixture_of_other_formulas": [{"formula": "C", "share_of_atoms": 0.466}, {"formula": "H2O", "space_group": "R-3", "share_of_atoms": 0.409, "formation_energy_eV_per_atom": -1.067, "structure_is_from": "the Materials Project"}, {"formula": "Re2C", "space_group": "P6_3/mmc", "share_of_atoms": 0.068, "formation_energy_eV_per_atom": -0.104, "structure_is_from": "the Materials Project"}, {"formula": "CH4", "space_group": "I-43m", "share_of_atoms": 0.057, "formation_energy_eV_per_atom": -0.258, "structure_is_from": "the Materials Project"}], "energy_above_that_mixture_meV_per_atom": 266}, "measured": ["Measured at 150 K: a = 6.071 Å, b = 6.828 Å, c = 12.453 Å, α = 92.14°, β = 90.63° and γ = 101.52° (O'Hare et al., Organometallics, 2006; COD 4060607). The relaxed volume is 6.0% smaller. In the measured cell, the relaxed fractional coordinates put every atom but H within 0.14 Å of its measured place, and every H within 0.26 Å. A measured place of H is often rough, above all where it was found with X-rays, which hardly see H and put it too near the atom that it is bonded to.", "Measured: volume 11.49 Å³/atom (150 K, diffraction)."], "structure": {"cell": {"a": 5.925, "b": 6.709, "c": 12.214, "alpha": 94.84, "beta": 90.42, "gamma": 100.72}, "sites": [["Re", "2i", 0.1657, 0.4628, 0.2885], ["H", "2i", 0.0949, 0.8145, 0.959], ["H", "2i", 0.099, 0.7341, 0.4877], ["H", "2i", 0.1908, 0.4534, 0.9358], ["H", "2i", 0.2513, 0.2123, 0.8999], ["H", "2i", 0.2705, 0.3927, 0.6466], ["H", "2i", 0.4513, 0.9157, 0.0925], ["H", "2i", 0.4622, 0.8769, 0.3664], ["C", "2i", 0.0264, 0.3016, 0.7816], ["C", "2i", 0.0671, 0.7746, 0.7322], ["C", "2i", 0.0992, 0.3319, 0.6721], ["C", "2i", 0.116, 0.3027, 0.8967], ["C", "2i", 0.0958, 0.7936, 0.046], ["C", "2i", 0.0969, 0.7369, 0.3993], ["C", "2i", 0.2116, 0.7907, 0.2237], ["C", "2i", 0.281, 0.8438, 0.114], ["C", "2i", 0.2923, 0.8104, 0.3347], ["C", "2i", 0.3276, 0.3401, 0.3914], ["C", "2i", 0.3453, 0.3653, 0.1743], ["O", "2i", 0.2213, 0.9098, 0.7444], ["O", "2i", 0.4286, 0.2696, 0.4549], ["O", "2i", 0.4569, 0.3167, 0.1031]], "relaxed_in": "r²SCAN+rVV10", "before_relaxation": {"source": "a measured one from the Crystallography Open Database", "space_group": "P-1", "cell": {"a": 6.071, "b": 6.828, "c": 12.453, "alpha": 92.14, "beta": 90.63, "gamma": 101.52}, "sites": [["Re", "2i", 0.1671, 0.4643, 0.2896], ["H", "2i", 0.1035, 0.8066, 0.971], ["H", "2i", 0.1099, 0.7279, 0.4694], ["H", "2i", 0.162, 0.4331, 0.9237], ["H", "2i", 0.2086, 0.2111, 0.9009], ["H", "2i", 0.2309, 0.385, 0.6537], ["H", "2i", 0.4437, 0.8854, 0.0875], ["H", "2i", 0.4521, 0.8501, 0.3544], ["C", "2i", 0.0107, 0.2983, 0.7831], ["C", "2i", 0.0624, 0.7701, 0.7286], ["C", "2i", 0.0824, 0.3311, 0.6755], ["C", "2i", 0.0949, 0.2962, 0.8958], ["C", "2i", 0.1042, 0.7863, 0.046], ["C", "2i", 0.1095, 0.7316, 0.3932], ["C", "2i", 0.2243, 0.7836, 0.2203], ["C", "2i", 0.2954, 0.8325, 0.11], ["C", "2i", 0.3022, 0.8015, 0.3291], ["C", "2i", 0.3194, 0.3377, 0.3932], ["C", "2i", 0.3422, 0.3688, 0.18], ["O", "2i", 0.21, 0.9069, 0.7403], ["O", "2i", 0.4117, 0.2649, 0.4566], ["O", "2i", 0.4508, 0.3234, 0.1116]]}}, "notes_on_the_results": {"notes": ["DFT reaches this structure both by itself and after a learned potential has taken the relaxation's first steps. No distortion of lower symmetry was looked for, except any that an order of spins or orbitals brings, so the crystal may be unstable against one.", "Its volume ends 6% smaller than in the measured structure from which it began. The calculation leaves out thermal and zero-point expansion.", "The strongest bonds, judged by their lengths, form separate ReH₇C₁₁O₃ groups, and the shortest contact between those is H–H at 2.10 Å. Between atoms other than H it is C–O at 3.06 Å.", "No moments survive from a start with parallel spins.", "The band gap is direct, at the zone-boundary point k = (0.5, −0.5, 0.5). The valence bands are as high at a point near k = (0.26, −0.44, 0.53), to within 0.01 eV. Here k is in the reciprocal axes of the conventional cell."]}, "run_times": {"relaxation_and_ground_state": ["The learned potential PET-MAD, first guess at the structure, which DFT may not use (44 atoms): 26 s on 4 vCPUs (AMD EPYC).", "r²SCAN+rVV10 single point, 3 runs (44 atoms): from 4 s (18 k-points) to 12 s (24 k-points, spin-polarised) on 16 vCPUs (AMD EPYC), summing to 27 s.", "r²SCAN+rVV10 relaxation, 5 runs (44 atoms): from 10 s (24 k-points, 2 steps) to 23 s (18 k-points, 15 steps) on 16 vCPUs (AMD EPYC), summing to 84 s.", "r²SCAN+rVV10 single point with band energies, 3 runs (44 atoms, 24 k-points): from 8 s (bands at 15 k-points) to 11 s (bands at 45 k-points) on 16 vCPUs (AMD EPYC), summing to 30 s.", "r²SCAN+rVV10+SOC single point with band energies (44 atoms, 18 k-points, bands at 11 k-points): 22 s on 16 vCPUs (Intel Xeon).", "Together these used 45 vCPU-minutes."]}}